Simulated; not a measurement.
{"material": "amorphous Y₇₂Al₁₅Hf₁₃ oxide", "family": "amorphous high-κ oxides", "design": {"base": "Y", "second": "Al", "second_percent": 15, "third": "Hf", "third_percent": 13, "fourth": null, "fourth_percent": 0, "nitrogen": 0}, "nominal_atomic_percent": {"Al": 5.85, "Hf": 5.07, "O": 61.01, "Y": 28.07}, "method": "The learned potential PET-MAD-S 1.6 cooled 6 melts of about 100 atoms (starting temperature 3600 to 4200 K) at 78 to 270 K/ps, with its pressure corrected to DFT's, to 45% of their starting temperature, and then to 300 K in a few ps. r²SCAN+rVV10 then relaxed each glass's atoms and volume at 0 K. Springs kept the hot anions from pairing. So fast a quench leaves more disorder than a real glass has, and the composition may really crystallise or unmix. VASP then calculated the cells in r²SCAN+rVV10 at one k-point, without spin. A cell counts as relaxed if no force is over 0.15 eV/Å. A learned potential proposes how the ions follow a strain or a field, and directions in which it slides are pinned. That can leave one cell's modulus a fifth too high. The moduli are Voigt's averages, an upper bound. Neighbours are counted within 1.32 times the cation's usual distance to its three nearest anions, and their means are over the cations. The mean bond length averages each kind of bond's median. The formation energy is from the elements' crystals and molecules, whose runs had their own cutoff and k-meshes, with no correction. The electrons' responses are plain r²SCAN's. The spectrum is of independent electrons on a finer mesh, with the empty bands raised by HSE06's shift. Tauc's line is fitted where α is 30,000 to 200,000 per cm, and no gap is given where it ends well below the cells' lowest transitions. The index is at 633 nm, from ε∞ in a finite field, with that spectrum's dispersion.", "check_against_measurements": {"summary": "Against measurements on dense films and bulk glasses of oxides and oxynitrides, this method's mean error, and its root-mean-square error in a change, were: density 1% low and 5% (45 cases); Young's modulus 18% low and 21% (29 cases); index 1% high and 3% (34 cases); dielectric constant κ 3% low and 37% (76 cases); Tauc gap 13% low and 23% (31 cases, and 1 with no value). Over amorphous materials of all sorts, they were 1% high and 2% for 50 bond lengths, and 1% high and 13% for 53 coordination numbers. No formation energy or thermal conductivity was compared.", "properties": {"density": {"bar": "met", "least_change_taken_as_resolved": "12%"}, "Young's modulus": {"bar": "missed, with an error in a change of 21% (23% among films), against a bar of 11% and 64% for predicting no change", "least_change_taken_as_resolved": "26%"}, "refractive index": {"bar": "missed, with an error in a change of 4.1% among films, against a bar of 3.5% and 19% for predicting no change", "least_change_taken_as_resolved": "7%"}, "dielectric constant κ": {"bar": "missed, with an error in a change of 37% (45% among films), against a bar of 15% and 90% for predicting no change", "least_change_taken_as_resolved": "57%"}, "Tauc gap": {"bar": "missed, with an error in a change of 23%, against a bar of 9% and 39% for predicting no change", "least_change_taken_as_resolved": "26%"}, "mean bond length": {"bar": "missed, with an error in a change of 2.7% among films, against a bar of 2% and 22% for predicting no change", "least_change_taken_as_resolved": "4%"}, "mean coordination number": {"bar": "missed, with an error in a change of 13% (15% among films), against a bar of 10% and 69% for predicting no change", "least_change_taken_as_resolved": "17%"}}}, "density_g_per_cm3": {"mean": 5.603, "standard_error": 0.048, "cells": 6}, "youngs_modulus_gpa": {"mean": 126.383, "standard_error": 5.541, "cells": 6}, "refractive_index": {"mean": 1.969, "standard_error": 0.005, "cells": 4}, "static_dielectric_constant": {"mean": 17.113, "standard_error": 0.632, "cells": 4}, "tauc_gap_ev": {"mean": 5.447, "standard_error": 0.058, "cells": 4}, "mean_coordination": {"mean": 6.124, "standard_error": 0.064, "cells": 6}, "mean_bond_length_angstrom": {"mean": 2.216, "standard_error": 0.003, "cells": 6}, "formation_energy_ev_per_atom": {"mean": -3.752, "standard_error": 0.007, "cells": 6}, "reuss_lower_bound_on_youngs_modulus_gpa": 115.963, "neighbours": {"Al": {"O": {"number": 4.543, "median_distance_angstrom": 1.795}}, "Hf": {"O": {"number": 6.2, "median_distance_angstrom": 2.093}}, "O": {"Al": {"number": 0.434, "median_distance_angstrom": 1.795}, "Hf": {"number": 0.508, "median_distance_angstrom": 2.093}, "Y": {"number": 2.973, "median_distance_angstrom": 2.299}}, "Y": {"O": {"number": 6.438, "median_distance_angstrom": 2.299}}}, "spectrum": {"note": "Near and below the gap it includes the defect states that so fast a quench leaves.", "photon_energy_ev": [4.4, 4.9, 5.4, 5.9, 6.4, 6.9, 7.4, 7.9, 8.4], "epsilon_2": [0.0, 0.0, 0.031, 0.219, 0.775, 1.751, 2.832, 3.809, 4.56]}, "notes_on_the_results": {"remarks": ["1 of the 6 melts showed Bragg peaks at first, and ended amorphous only when cooled again, faster.", "HSE06's highest filled and lowest empty levels at Γ, which may be a defect's, lie 5.24, 5.34, 5.26, 5.48 eV apart in the cells. It puts the six levels on each side of the gap 1.09 eV further apart, on average, than r²SCAN does.", "Tauc's line is fitted to the cells' mean r²SCAN spectrum of independent electrons, raised by that much, where α is 30,000 to 200,000 cm⁻¹. α first reaches 10,000 cm⁻¹ at 5.65 eV and 100,000 cm⁻¹ at 6.40 eV.", "The cells' own indices are 1.983, 1.967, 1.961, 1.963, and those cells' mean density is 5.568 g/cm³."]}, "run_times": ["melt and quench on the learned potential PET-MAD-S 1.6 (with VASP's single points, to correct its pressure), 6 runs (100 atoms): 7,489 to 11,752 s each on 4 vCPUs (AMD EPYC).", "r²SCAN+rVV10 relaxation in VASP, 6 runs (100 atoms): 315 to 919 s each on 16 vCPUs (AMD EPYC, Intel Xeon).", "r²SCAN response to a field in VASP, 4 runs (100 atoms): 1,059 to 1,714 s each on 16 vCPUs (AMD EPYC, Intel Xeon).", "r²SCAN+rVV10 force constants in VASP, 4 runs (100 atoms): 567 to 817 s each on 16 vCPUs (AMD EPYC).", "r²SCAN+rVV10 elastic constants in VASP, 6 runs (100 atoms): 788 to 1,195 s each on 16 vCPUs (AMD EPYC, Intel Xeon).", "HSE06 levels in VASP, 4 runs (100 atoms): 265 to 372 s each on 16 vCPUs (AMD EPYC, Intel Xeon).", "r²SCAN optical spectrum in VASP, 4 runs (100 atoms): 587 to 927 s each on 16 vCPUs (AMD EPYC, Intel Xeon)."]}